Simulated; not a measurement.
{"formula": "HfNi5Ge", "space_group": "P4/mmm", "property": "plasma frequency and Fermi velocity", "method": {"name": "r²SCAN", "program": "The DFT code and BoltzTraP2 26.3.1", "known_error": "In our tests on 28 metals, its plasma frequencies missed the measured ones by 13% in the median and were mostly too high, most of all in the magnets Fe and FeSn, at 1.7 and 2.6 times the measured."}, "notes": ["BoltzTraP2 interpolated the bands from 216 irreducible k-points. The sums over the Fermi surface are at 300 K, without spin–orbit coupling. The plasma frequency is Drude's, unscreened. All electrons are taken to have one mean free path λ, which isn't calculated. Correlations that make electrons heavier are left out."], "values": {"plasma_frequency_eV": 2.69, "rms_fermi_velocity_1e5_m_per_s": 4.03, "resistivity_times_mean_free_path_1e-16_ohm_m2": 33.5, "lowest_plasma_frequency_eV": 2.59, "highest_plasma_frequency_eV": 2.74, "resistivity_times_mean_free_path_along_best_axis_1e-16_ohm_m2": 32.8, "resistivity_times_mean_free_path_along_worst_axis_1e-16_ohm_m2": 35.1}, "structure": {"cell": {"a": 3.717, "c": 6.508}, "sites": [["Hf", "1a", 0, 0, 0], ["Ni", "1c", 0.5, 0.5, 0], ["Ni", "4i", 0, 0.5, 0.2811], ["Ge", "1d", 0.5, 0.5, 0.5]], "relaxed_in": "r²SCAN", "starting_structure": "a calculated one from the Alexandria database"}, "ground_state": {"method": "r²SCAN", "program": "dft", "energy_above_hull_meV_per_atom": 76, "magnetic_order": "none"}, "notes_on_the_results": {"notes": ["The plasma frequency is 2.74 eV in the ab plane and 2.59 along c, with a root mean square of 2.69. On their own k-mesh, these sums have 0.22 states per eV and atom at the Fermi level.", "The resistivity times λ is 32.8 × 10⁻¹⁶ Ω m² in the ab plane and 35.1 along c, with a harmonic mean of 33.5."]}, "run_times": {"this_property": ["r²SCAN single point with band energies, 3 runs (7 atoms, 486 k-points): from 29 s (bands at 216 k-points) to 41 s (bands at 320 k-points) on 4 vCPUs (Intel Xeon), summing to 1.7 min.", "BoltzTraP2, band interpolation and Boltzmann transport, 2 runs (7 atoms, 3 bands): 7 s (90 irreducible k-points) and 7 s (216 irreducible k-points) on 4 vCPUs (AMD EPYC).", "Together these used 7.7 vCPU-minutes."]}}